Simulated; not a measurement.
{"formula": "HfCoZn3", "space_group": "P2_1/m", "property": "Bader charges", "method": {"name": "r²SCAN, with Bader's analysis of the density", "program": "our DFT code", "known_error": "In our tests on over 100 crystals, our DFT code's and VASP's mean charges of an element differed by 0.01 e in the median, and by about 0.3 e at most, in perchlorates, where our DFT code's match a calculation with all the electrons."}, "notes": ["Sites are numbered by element in the order of the structure's list, and are given only where an element's atoms differ by 0.05 e or more.", "A Bader charge is not an oxidation state: in a salt it's usually smaller, and in an alloy it also counts how the atoms share the space.", "Our own script averages the atoms' charges, and gives any maximum of the density on a bond between two like atoms of a non-metal or metalloid to those atoms.", "Electrons between the atoms, as in an electride, count as an atom's unless the density has a maximum there.", "The values leave out spin–orbit coupling.", "The remaining notes are on the crystal's structure and ground state.", "r²SCAN puts the magnetic metals Cr, Fe and Co too low in energy beside many of their compounds, so one that has been made can seem unstable, most of all where that element is among its competing phases."], "values": {"mean_charges_e": {"Hf": 1.47, "Co": -1.02, "Zn": -0.15}, "charges_of_unlike_sites_e": {"Zn1": -0.21, "Zn2": -0.12}, "mean_basin_volumes_Å3": {"Hf": 14.5, "Co": 14.8, "Zn": 14.8}}, "structure": {"cell": {"a": 4.76, "b": 4.975, "c": 6.614, "beta": 109.67}, "sites": [["Hf", "2e", 0.0976, 0.25, 0.3896], ["Co", "2e", 0.6709, 0.25, 0.5314], ["Zn", "2e", 0.0418, 0.25, 0.8964], ["Zn", "4f", 0.4883, 0.5017, 0.1916]], "relaxed_in": "r²SCAN", "starting_structure": "a calculated one from the Alexandria database"}, "ground_state": {"method": "r²SCAN", "program": "our DFT code", "energy_above_hull_meV_per_atom": 40, "magnetic_order": "none"}, "run_times": {"this_property": ["Our DFT code, r²SCAN single point with Bader charges (10 atoms, 616 k-points): 28 s on 16 vCPUs (AMD EPYC)."]}}